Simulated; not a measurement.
{"formula": "Ir3S8", "space_group": "R-3", "property": "vacancy", "of": {"defect": "S vacancy", "charge": 0}, "method": {"name": "r²SCAN supercell, relaxed in a fixed cell", "program": "dft", "known_error": "In 25 pure metals the vacancy's energy was 0.3 eV from the measured one on average and up to 1.1 eV off, and five vacancies other than O's in compounds with a gap were 0.2 to 1.1 eV too low; no alloy or metallic compound was checked, and of magnetic compounds only two oxides, whose O vacancies were 0.3 and 0.9 eV too high."}, "notes": ["Only the neutral defect was calculated, though in a crystal with a gap a charged one may cost less.", "An element's sites are numbered in the order in which the structure lists them.", "The values leave out spin–orbit coupling.", "The remaining notes are on the crystal's structure and ground state.", "The ground state's two gaps alone don't show whether spin–orbit coupling has inverted the bands.", "r²SCAN can choose the wrong magnetic order, or give one to a crystal that really has none."], "caution": "The crystal's structure or ground state is in some doubt; see the notes after the results.", "structure": {"cell": {"a": 7.993, "c": 9.965}, "sites": [["Ir", "9d", 0.5, 0, 0.5], ["S", "6c", 0, 0, 0.129], ["S", "18f", 0.0207, 0.2641, 0.3678]], "relaxed_in": "r²SCAN", "starting_structure": "a calculated one from the Materials Project"}, "values": {"formation_energy_with_its_atom_put_in_its_element_eV": null, "element_as": null, "change_of_net_moment_muB": null}, "ground_state": {"method": "r²SCAN", "program": "dft", "energy_above_hull_meV_per_atom": 0, "magnetic_order": "antiferromagnetic"}, "notes_on_the_results": {"notes": ["Its energy isn't settled. It changes the moments of atoms over 5.1 Å away by up to 0.4 μB, so the supercell has left the crystal's magnetic state. In a supercell of 88 atoms that repeats every 11.4 Å, the calculation gave 2.05 eV for the vacancy on S2, against orthorhombic S₈ (space group Fddd). The cell's net moment changed by 1.93 μB. A lone vacancy's energy in this crystal may be very different, so nothing here counts as a value. A learned potential (PET-OMat) gave DFT its first guess.", "The remaining notes are on the crystal's structure and ground state.", "Learned potentials relaxed some other structures of this formula and put them higher, and DFT didn't calculate them, so one may still be lower.", "In r²SCAN, a gap as narrow as this crystal's is often half the real one, or less."]}, "run_times": {"this_property": ["The learned potential PET-OMat, relaxations of a supercell with a vacancy (87 atoms, 2 defect positions): 39 s on 16 vCPUs (AMD EPYC).", "r²SCAN relaxation in a fixed cell, 4 runs (2×2×2 k-mesh, spin-polarised): from 96 s to 3.7 min (both of those: 87 atoms, 7 steps) on 16 vCPUs (AMD EPYC), summing to 9.2 min.", "r²SCAN single point, 7 runs (spin-polarised): from 13 s (22 atoms, 128 k-points) to 6.8 min (87 atoms, 32 k-points) on 16 vCPUs (AMD EPYC), summing to 13 min.", "r²SCAN single point (22 atoms, 32 k-points, spin-polarised): 19 s on 4 vCPUs (AMD EPYC).", "Together these used 6.2 vCPU-hours.", "Its runs, timed or not, include those on the perfect crystal, but not any shared ones behind its element's energy."]}}